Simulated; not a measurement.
{"material": "amorphous Hf₀.₇Ta₀.₃O₂.₁₅ on Si", "family": "amorphous insulators on silicon, germanium and other cubic channels", "design": {"channel": "Si", "host": "Hf", "guest": "Ta", "share": 0.3, "nitrogen": 0}, "what": "one periodic stack of amorphous Hf₀.₇Ta₀.₃O₂.₁₅ and Si(001), with two interfaces", "formula": "Hf24Ta10O89Si88", "method": "A stack is periodic, with two abrupt interfaces on Si(001), and has no native oxide, interlayer, hydrogen or fixed charge. The insulator has just enough extra anions to take the electrons of the faces' cut bonds. The insulator was melted and quenched between the faces by the learned potential PET-MAD, with every mass set to 25 u, under restraints that keep the channel whole, its back bonds free of anions, the anions apart and the film unpolarised. Then r²SCAN relaxed it for up to about eight steps at one k-point, with the channel's inner planes held, and lined up the two sides by the potentials at their atoms. The insulator's edges are medians over 6 cells of the glass alone, which PET-MAD quenched and r²SCAN relaxed. They are from PBE0 with 1/ε∞ of exact exchange, in one snapshot of PET-MAD's zero-point and 300 K vibrations. The channel's edges are HSE06's at r²SCAN's lattice, with the valence edge raised as spin–orbit coupling raises r²SCAN's. The code is our DFT code, but for the channel's lattice and spin–orbit shift and the glass's ε∞, which are VASP's.", "check_against_measurements": {"summary": "This method failed its check, against internal photoemission from one group on 12 channels and photoemission from seven groups on silicon. Between channels, a change in the insulator's conduction edge over the channel's valence edge was 0.68 eV off (root mean square), where 0.5 was allowed and predicting no change gives 0.70. A change of insulator was 0.69 eV off for electrons, against 0.64, and 0.87 for holes, against 0.92. Without silica, both were about twice as far off as predicting no change. Against internal photoemission, the conduction edges of insulators other than silica lay 0.5 eV too low on silicon, on average, and 0.5 eV too high on germanium. Barriers for holes were 0.7 eV too high on average, and Al₂O₃'s and HfO₂'s on silicon 0.9 to 2.3 eV too high. Nine of the alloy channels weren't compared, SiGe among them. The channel's gap, which the barrier for electrons subtracts, is unchecked, as are the density, the permittivity and the bonds.", "properties": {}}, "caveats": ["The potential feels no long-range field, and it sets where the ions near the interface end up, and so the interface's dipole. Melting eight pairs again in r²SCAN moved their mean barriers by up to 0.7 eV, and the standard errors leave that out.", "A stack has a gap if r²SCAN gives it over 0.3 eV at its one k-point. The others are averaged in, and the mean is unsound if they are the majority.", "By our own rule, a cell is partly crystallised if its cations' strongest Bragg peak is over half a perfect crystal's. Glassy ones have 0.15 to 0.4 of it, and some lie between.", "The hybrid's gaps of these glasses can miss those of real films by about 2 eV either way. Silica's is 9.9 eV against a measured 8.9 (Afanas'ev and Stesmans, 2000)."], "against_photoemission": "This very pair wasn't compared. In the check's HfO₂ on Si, the insulator's conduction edge over the channel's valence edge is 0.65 eV below the median of 3 series of measurements (whose values span 0.1 eV), and the barrier for holes is 1.12 eV above the median of 6 series of measurements (whose values span 0.6 eV). In the check's Hf₀.₇Si₀.₃O₂ on Si, the insulator's conduction edge over the channel's valence edge is 0.37 eV below the median of 2 series of measurements (whose values span 0.5 eV), and the barrier for holes is 1.20 eV above the median of 2 series of measurements (whose values span 0.6 eV). In the check's Hf₀.₉Si₀.₁O₂ on Si, the insulator's conduction edge over the channel's valence edge is 0.25 eV below one group's measured value, and the barrier for holes is 0.63 eV above one group's measured value. This design may miss by another amount.", "this_stack": {"electron_barrier_ev": 0.663, "hole_barrier_ev": 3.969, "r2scan_gap_at_one_k_point_ev": 0.452}, "mean_of_all_stacks": {"electron_barrier_ev": 1.02, "hole_barrier_ev": 3.621, "percent_with_a_gap": 100.0}, "partly_crystallised": false, "strongest_bragg_peak_of_the_cations": 0.233, "mean_atom_of_the_channel_faces": {"bonds_to_insulator_anions": 2.062, "bonds_to_insulator_cations": 0.0, "bonds_along_the_face": 0.0, "share_with_under_four_bonds": 0.0}, "largest_force_left_ev_angstrom": 0.135, "quench_ps": 13.8, "structure_from_learned_potential": {"lattice_angstrom": [[10.88, 0.0, 0.0], [0.0, 10.88, 0.0], [0.0, 0.0, 31.089]], "sites_fractional": [["Si", 0.0094, 0.0478, 0.4429], ["Si", 0.2398, 0.2254, 0.4369], ["Si", 0.9707, 0.4727, 0.4412], ["Si", 0.2726, 0.7726, 0.4449], ["Si", 0.4709, 0.988, 0.4406], ["Si", 0.7598, 0.2729, 0.4291], ["Si", 0.5333, 0.5099, 0.4432], ["Si", 0.7275, 0.7283, 0.4409], ["Si", 0.1265, 0.3763, 0.3976], ["Si", 0.3697, 0.1173, 0.3906], ["Si", 0.1172, 0.8785, 0.4024], ["Si", 0.3774, 0.6224, 0.401], ["Si", 0.6205, 0.3837, 0.3893], ["Si", 0.8756, 0.1294, 0.3903], ["Si", 0.6212, 0.8763, 0.3984], ["Si", 0.8727, 0.6234, 0.3965], ["Si", 0.0048, 0.2554, 0.3496], ["Si", 0.241, 0.9919, 0.3506], ["Si", 0.0, 0.7517, 0.3538], ["Si", 0.2518, 0.5021, 0.3534], ["Si", 0.4968, 0.248, 0.3496], ["Si", 0.7472, 0.9964, 0.3513], ["Si", 0.4985, 0.7487, 0.3529], ["Si", 0.7531, 0.5042, 0.3487], ["Si", 0.125, 0.125, 0.3062], ["Si", 0.375, 0.375, 0.3062], ["Si", 0.125, 0.625, 0.3062], ["Si", 0.375, 0.875, 0.3062], ["Si", 0.625, 0.125, 0.3062], ["Si", 0.875, 0.375, 0.3062], ["Si", 0.625, 0.625, 0.3062], ["Si", 0.875, 0.875, 0.3062], ["Si", 0.0, 0.0, 0.2625], ["Si", 0.25, 0.25, 0.2625], ["Si", 0.0, 0.5, 0.2625], ["Si", 0.25, 0.75, 0.2625], ["Si", 0.5, 0.0, 0.2625], ["Si", 0.75, 0.25, 0.2625], ["Si", 0.5, 0.5, 0.2625], ["Si", 0.75, 0.75, 0.2625], ["Si", 0.125, 0.375, 0.2187], ["Si", 0.375, 0.125, 0.2187], ["Si", 0.125, 0.875, 0.2187], ["Si", 0.375, 0.625, 0.2187], ["Si", 0.625, 0.375, 0.2187], ["Si", 0.875, 0.125, 0.2187], ["Si", 0.625, 0.875, 0.2187], ["Si", 0.875, 0.625, 0.2187], ["Si", 0.0, 0.25, 0.175], ["Si", 0.25, 0.0, 0.175], ["Si", 0.0, 0.75, 0.175], ["Si", 0.25, 0.5, 0.175], ["Si", 0.5, 0.25, 0.175], ["Si", 0.75, 0.0, 0.175], ["Si", 0.5, 0.75, 0.175], ["Si", 0.75, 0.5, 0.175], ["Si", 0.125, 0.125, 0.1312], ["Si", 0.375, 0.375, 0.1312], ["Si", 0.125, 0.625, 0.1312], ["Si", 0.375, 0.875, 0.1312], ["Si", 0.625, 0.125, 0.1312], ["Si", 0.875, 0.375, 0.1312], ["Si", 0.625, 0.625, 0.1312], ["Si", 0.875, 0.875, 0.1312], ["Si", 0.9975, 0.0022, 0.0884], ["Si", 0.2467, 0.2499, 0.0876], ["Si", 0.9961, 0.4971, 0.086], ["Si", 0.2526, 0.7527, 0.0884], ["Si", 0.5017, 0.9948, 0.0867], ["Si", 0.757, 0.2458, 0.0874], ["Si", 0.4997, 0.5038, 0.0897], ["Si", 0.7522, 0.7473, 0.0848], ["Si", 0.1192, 0.371, 0.0421], ["Si", 0.3728, 0.1194, 0.0456], ["Si", 0.1225, 0.8759, 0.0473], ["Si", 0.3844, 0.6349, 0.0454], ["Si", 0.6262, 0.3745, 0.0498], ["Si", 0.8846, 0.1266, 0.0414], ["Si", 0.6255, 0.8732, 0.0405], ["Si", 0.8723, 0.6139, 0.039], ["Si", 0.0353, 0.2196, 0.9933], ["Si", 0.2361, 0.006, 0.0033], ["Si", 0.0287, 0.7276, 0.0045], ["Si", 0.2592, 0.5016, 0.0084], ["Si", 0.4668, 0.2854, 0.0114], ["Si", 0.7513, 0.0067, 0.0003], ["Si", 0.5334, 0.7156, 0.9962], ["Si", 0.7281, 0.4899, 0.9981], ["O", 0.3906, 0.2542, 0.5591], ["O", 0.0147, 0.2851, 0.6838], ["O", 0.4869, 0.2475, 0.8043], ["Hf", 0.3225, 0.3326, 0.7838], ["O", 0.3952, 0.4557, 0.8362], ["O", 0.2057, 0.4944, 0.8798], ["O", 0.5196, 0.9767, 0.8041], ["Hf", 0.1323, 0.6093, 0.9255], ["O", 0.2563, 0.2564, 0.917], ["Hf", 0.8066, 0.1577, 0.5211], ["O", 0.5931, 0.7315, 0.7692], ["O", 0.7225, 0.7686, 0.9047], ["Hf", 0.6485, 0.2449, 0.9292], ["Hf", 0.446, 0.8509, 0.7637], ["O", 0.1838, 0.9913, 0.8961], ["O", 0.001, 0.8076, 0.7419], ["O", 0.4218, 0.4216, 0.7401], ["Hf", 0.0659, 0.9062, 0.6875], ["O", 0.7433, 0.5849, 0.7177], ["Ta", 0.9399, 0.1997, 0.7306], ["O", 0.6237, 0.1792, 0.5528], ["O", 0.4395, 0.679, 0.6735], ["O", 0.7483, 0.8169, 0.6048], ["Hf", 0.8424, 0.0848, 0.8385], ["O", 0.9513, 0.3386, 0.7633], ["Hf", 0.8383, 0.7915, 0.5443], ["O", 0.6802, 0.0375, 0.6423], ["O", 0.9074, 0.9932, 0.8943], ["O", 0.7868, 0.7894, 0.4834], ["O", 0.9562, 0.2143, 0.8663], ["O", 0.1107, 0.5475, 0.5654], ["Ta", 0.894, 0.6872, 0.7112], ["O", 0.2321, 0.7296, 0.8862], ["Hf", 0.3817, 0.5163, 0.6869], ["O", 0.7736, 0.1969, 0.7189], ["O", 0.4366, 0.0218, 0.8833], ["O", 0.8392, 0.9076, 0.8166], ["O", 0.0979, 0.9222, 0.8175], ["O", 0.8879, 0.2985, 0.5467], ["O", 0.1356, 0.1065, 0.9834], ["O", 0.3292, 0.261, 0.476], ["O", 0.1929, 0.4616, 0.7899], ["O", 0.9414, 0.462, 0.8419], ["O", 0.8668, 0.6531, 0.7826], ["O", 0.2035, 0.1923, 0.8304], ["O", 0.6502, 0.4266, 0.781], ["Ta", 0.9783, 0.8051, 0.8123], ["Hf", 0.6171, 0.0187, 0.5826], ["O", 0.7578, 0.3898, 0.9587], ["O", 0.3597, 0.3854, 0.0159], ["O", 0.6344, 0.605, 0.9833], ["Ta", 0.5367, 0.1038, 0.8441], ["O", 0.3357, 0.1496, 0.6462], ["Hf", 0.6236, 0.247, 0.753], ["O", 0.4277, 0.403, 0.6394], ["O", 0.0015, 0.5127, 0.4897], ["O", 0.7665, 0.8244, 0.7038], ["O", 0.4887, 0.7503, 0.9463], ["O", 0.9791, 0.5196, 0.9286], ["O", 0.3764, 0.8785, 0.4554], ["O", 0.694, 0.2212, 0.4738], ["Hf", 0.0119, 0.4991, 0.7866], ["Hf", 0.2657, 0.6176, 0.8292], ["O", 0.926, 0.0575, 0.4863], ["O", 0.167, 0.344, 0.6181], ["Ta", 0.8791, 0.8416, 0.9168], ["O", 0.2555, 0.2023, 0.7453], ["O", 0.5022, 0.1624, 0.7199], ["O", 0.5225, 0.5119, 0.9032], ["O", 0.9621, 0.7508, 0.8709], ["Hf", 0.1622, 0.71, 0.5506], ["O", 0.0137, 0.7673, 0.9521], ["Ta", 0.0622, 0.4345, 0.6588], ["O", 0.3445, 0.7112, 0.783], ["O", 0.1301, 0.1327, 0.4537], ["O", 0.4547, 0.9141, 0.7027], ["O", 0.6858, 0.1112, 0.9705], ["O", 0.5197, 0.4203, 0.4847], ["O", 0.6971, 0.1563, 0.803], ["O", 0.2652, 0.7515, 0.6005], ["O", 0.4761, 0.9171, 0.5988], ["Hf", 0.4956, 0.2444, 0.5036], ["O", 0.0136, 0.811, 0.5524], ["O", 0.4586, 0.7623, 0.864], ["O", 0.77, 0.9862, 0.5495], ["O", 0.2377, 0.9251, 0.67], ["O", 0.507, 0.2697, 0.8819], ["Ta", 0.3283, 0.2875, 0.6123], ["O", 0.8662, 0.3644, 0.4482], ["Hf", 0.9456, 0.4773, 0.551], ["Ta", 0.6949, 0.6031, 0.7759], ["O", 0.5032, 0.0659, 0.4836], ["O", 0.7293, 0.3487, 0.879], ["O", 0.002, 0.2567, 0.9433], ["O", 0.0955, 0.6614, 0.8085], ["O", 0.6802, 0.0995, 0.8807], ["O", 0.9595, 0.1138, 0.7868], ["O", 0.628, 0.6219, 0.4562], ["Hf", 0.9073, 0.3806, 0.8972], ["O", 0.652, 0.5928, 0.8407], ["O", 0.8266, 0.9035, 0.9724], ["O", 0.28, 0.5083, 0.9543], ["O", 0.207, 0.5229, 0.6783], ["O", 0.9381, 0.9962, 0.6546], ["O", 0.9655, 0.7557, 0.662], ["Hf", 0.1263, 0.1592, 0.8921], ["O", 0.1414, 0.6288, 0.9936], ["O", 0.2944, 0.9715, 0.7611], ["O", 0.2296, 0.7226, 0.4916], ["O", 0.9427, 0.4783, 0.6223], ["O", 0.9919, 0.5401, 0.7145], ["O", 0.4953, 0.2932, 0.9598], ["Hf", 0.3787, 0.8262, 0.6413], ["Ta", 0.5734, 0.6796, 0.8941], ["Hf", 0.5817, 0.4119, 0.8442], ["O", 0.8298, 0.6132, 0.5526], ["Hf", 0.3511, 0.0726, 0.7056], ["O", 0.0699, 0.0629, 0.722], ["Ta", 0.7889, 0.9089, 0.6523], ["Hf", 0.3263, 0.8866, 0.9058], ["O", 0.3072, 0.9214, 0.9681], ["Hf", 0.3519, 0.4005, 0.9056], ["Hf", 0.1533, 0.0719, 0.7845]]}, "structure_after_r2scan": {"lattice_angstrom": [[10.88, 0.0, 0.0], [0.0, 10.88, 0.0], [0.0, 0.0, 31.089]], "sites_fractional": [["Si", 0.0109, 0.0481, 0.4398], ["Si", 0.2406, 0.2253, 0.434], ["Si", 0.9721, 0.4735, 0.4381], ["Si", 0.2733, 0.7736, 0.4423], ["Si", 0.4715, 0.9885, 0.4383], ["Si", 0.7609, 0.2735, 0.4268], ["Si", 0.5329, 0.5111, 0.4399], ["Si", 0.7275, 0.7282, 0.4377], ["Si", 0.128, 0.3775, 0.3965], ["Si", 0.3706, 0.1171, 0.389], ["Si", 0.117, 0.8783, 0.4017], ["Si", 0.3767, 0.6233, 0.3999], ["Si", 0.6198, 0.3828, 0.3879], ["Si", 0.8754, 0.1289, 0.3889], ["Si", 0.6217, 0.8778, 0.3973], ["Si", 0.8737, 0.6243, 0.3951], ["Si", 0.0053, 0.2558, 0.349], ["Si", 0.2407, 0.9914, 0.3498], ["Si", 0.0009, 0.7523, 0.3527], ["Si", 0.2526, 0.5026, 0.3523], ["Si", 0.4968, 0.2476, 0.3486], ["Si", 0.7473, 0.9964, 0.3503], ["Si", 0.4989, 0.749, 0.3522], ["Si", 0.7535, 0.5038, 0.3479], ["Si", 0.125, 0.125, 0.3062], ["Si", 0.375, 0.375, 0.3062], ["Si", 0.125, 0.625, 0.3062], ["Si", 0.375, 0.875, 0.3062], ["Si", 0.625, 0.125, 0.3062], ["Si", 0.875, 0.375, 0.3062], ["Si", 0.625, 0.625, 0.3062], ["Si", 0.875, 0.875, 0.3062], ["Si", 0.0, 0.0, 0.2625], ["Si", 0.25, 0.25, 0.2625], ["Si", 0.0, 0.5, 0.2625], ["Si", 0.25, 0.75, 0.2625], ["Si", 0.5, 0.0, 0.2625], ["Si", 0.75, 0.25, 0.2625], ["Si", 0.5, 0.5, 0.2625], ["Si", 0.75, 0.75, 0.2625], ["Si", 0.125, 0.375, 0.2187], ["Si", 0.375, 0.125, 0.2187], ["Si", 0.125, 0.875, 0.2187], ["Si", 0.375, 0.625, 0.2187], ["Si", 0.625, 0.375, 0.2187], ["Si", 0.875, 0.125, 0.2187], ["Si", 0.625, 0.875, 0.2187], ["Si", 0.875, 0.625, 0.2187], ["Si", 0.0, 0.25, 0.175], ["Si", 0.25, 0.0, 0.175], ["Si", 0.0, 0.75, 0.175], ["Si", 0.25, 0.5, 0.175], ["Si", 0.5, 0.25, 0.175], ["Si", 0.75, 0.0, 0.175], ["Si", 0.5, 0.75, 0.175], ["Si", 0.75, 0.5, 0.175], ["Si", 0.125, 0.125, 0.1312], ["Si", 0.375, 0.375, 0.1312], ["Si", 0.125, 0.625, 0.1312], ["Si", 0.375, 0.875, 0.1312], ["Si", 0.625, 0.125, 0.1312], ["Si", 0.875, 0.375, 0.1312], ["Si", 0.625, 0.625, 0.1312], ["Si", 0.875, 0.875, 0.1312], ["Si", 0.9976, 0.0022, 0.0883], ["Si", 0.2478, 0.2492, 0.0873], ["Si", 0.996, 0.4965, 0.0855], ["Si", 0.2527, 0.7534, 0.088], ["Si", 0.5005, 0.9952, 0.0863], ["Si", 0.7567, 0.2472, 0.0871], ["Si", 0.5005, 0.5031, 0.0891], ["Si", 0.7517, 0.7478, 0.0845], ["Si", 0.1202, 0.3701, 0.0415], ["Si", 0.3724, 0.1196, 0.0439], ["Si", 0.1233, 0.8783, 0.0465], ["Si", 0.3834, 0.6347, 0.0447], ["Si", 0.6268, 0.3741, 0.0479], ["Si", 0.8844, 0.1271, 0.041], ["Si", 0.6246, 0.8737, 0.0396], ["Si", 0.8718, 0.6154, 0.0381], ["Si", 0.0346, 0.2192, 0.9936], ["Si", 0.2346, 0.0081, 0.0015], ["Si", 0.0297, 0.7292, 0.0042], ["Si", 0.26, 0.5009, 0.0075], ["Si", 0.4668, 0.285, 0.0096], ["Si", 0.7494, 0.0103, 0.0001], ["Si", 0.5324, 0.7159, 0.9961], ["Si", 0.7272, 0.4929, 0.9966], ["O", 0.3908, 0.2583, 0.5572], ["O", 0.0156, 0.2903, 0.6853], ["O", 0.4859, 0.2453, 0.8017], ["Hf", 0.3203, 0.3336, 0.7832], ["O", 0.3929, 0.4544, 0.8337], ["O", 0.2055, 0.4935, 0.8789], ["O", 0.5228, 0.9789, 0.8017], ["Hf", 0.1344, 0.6111, 0.9248], ["O", 0.2564, 0.2554, 0.9159], ["Hf", 0.8073, 0.1549, 0.5187], ["O", 0.5882, 0.7283, 0.7645], ["O", 0.7274, 0.7686, 0.9037], ["Hf", 0.6467, 0.2469, 0.9284], ["Hf", 0.4447, 0.8531, 0.7631], ["O", 0.1851, 0.9892, 0.8926], ["O", 0.9989, 0.8089, 0.7404], ["O", 0.4066, 0.4276, 0.7381], ["Hf", 0.0648, 0.9106, 0.6866], ["O", 0.7449, 0.5822, 0.7168], ["Ta", 0.936, 0.2042, 0.7308], ["O", 0.6254, 0.1786, 0.5511], ["O", 0.4382, 0.6812, 0.67], ["O", 0.7559, 0.8077, 0.6021], ["Hf", 0.8437, 0.0902, 0.8386], ["O", 0.9243, 0.3485, 0.7615], ["Hf", 0.8401, 0.7858, 0.541], ["O", 0.6838, 0.0314, 0.6376], ["O", 0.9124, 0.9944, 0.8923], ["O", 0.7874, 0.7887, 0.4806], ["O", 0.9575, 0.2181, 0.8666], ["O", 0.1137, 0.5446, 0.5632], ["Ta", 0.8929, 0.6879, 0.7102], ["O", 0.2352, 0.7284, 0.8836], ["Hf", 0.3781, 0.5201, 0.6837], ["O", 0.773, 0.1877, 0.7167], ["O", 0.4334, 0.025, 0.8805], ["O", 0.8423, 0.9161, 0.8132], ["O", 0.0991, 0.9215, 0.8139], ["O", 0.8918, 0.2961, 0.5429], ["O", 0.1338, 0.1064, 0.9787], ["O", 0.3311, 0.2604, 0.4731], ["O", 0.1837, 0.4555, 0.7894], ["O", 0.9389, 0.4632, 0.8422], ["O", 0.8639, 0.6568, 0.7809], ["O", 0.2027, 0.1915, 0.8304], ["O", 0.6439, 0.4278, 0.7789], ["Ta", 0.9768, 0.8074, 0.8108], ["Hf", 0.616, 0.0168, 0.5788], ["O", 0.7576, 0.3965, 0.9554], ["O", 0.3619, 0.3863, 0.013], ["O", 0.6335, 0.6066, 0.9792], ["Ta", 0.5369, 0.1057, 0.8427], ["O", 0.3458, 0.146, 0.644], ["Hf", 0.6274, 0.2464, 0.7522], ["O", 0.4262, 0.4041, 0.6379], ["O", 0.0049, 0.511, 0.4869], ["O", 0.7639, 0.8214, 0.7004], ["O", 0.4872, 0.7529, 0.9459], ["O", 0.9806, 0.5236, 0.927], ["O", 0.3762, 0.8797, 0.4531], ["O", 0.6966, 0.222, 0.472], ["Hf", 0.005, 0.4984, 0.787], ["Hf", 0.2596, 0.6141, 0.8278], ["O", 0.9264, 0.0584, 0.4833], ["O", 0.1678, 0.3379, 0.6183], ["Ta", 0.8821, 0.8441, 0.9169], ["O", 0.2546, 0.2027, 0.7441], ["O", 0.5043, 0.1663, 0.7184], ["O", 0.5202, 0.5133, 0.9007], ["O", 0.9624, 0.7554, 0.8689], ["Hf", 0.1641, 0.7075, 0.5478], ["O", 0.0151, 0.7697, 0.9511], ["Ta", 0.062, 0.4357, 0.6569], ["O", 0.3428, 0.7149, 0.7843], ["O", 0.1312, 0.133, 0.451], ["O", 0.4542, 0.9154, 0.7018], ["O", 0.6834, 0.1139, 0.9692], ["O", 0.519, 0.4212, 0.4816], ["O", 0.6989, 0.1577, 0.8018], ["O", 0.2654, 0.7553, 0.5975], ["O", 0.4768, 0.9134, 0.5963], ["Hf", 0.4953, 0.2465, 0.5011], ["O", 0.0151, 0.8078, 0.5476], ["O", 0.4685, 0.771, 0.8641], ["O", 0.7686, 0.9811, 0.5465], ["O", 0.2356, 0.9278, 0.6684], ["O", 0.5069, 0.2713, 0.8798], ["Ta", 0.3303, 0.2855, 0.6109], ["O", 0.8669, 0.3665, 0.4447], ["Hf", 0.9491, 0.4741, 0.5476], ["Ta", 0.6918, 0.6032, 0.7747], ["O", 0.5053, 0.0671, 0.4815], ["O", 0.7284, 0.3492, 0.8767], ["O", 0.9995, 0.2604, 0.9437], ["O", 0.0925, 0.6609, 0.8057], ["O", 0.6801, 0.1006, 0.8792], ["O", 0.9632, 0.1252, 0.7874], ["O", 0.6279, 0.6227, 0.4531], ["Hf", 0.9047, 0.3827, 0.8985], ["O", 0.6515, 0.596, 0.8389], ["O", 0.8256, 0.9113, 0.9701], ["O", 0.279, 0.5079, 0.9531], ["O", 0.2055, 0.5318, 0.6725], ["O", 0.9412, 0.9958, 0.651], ["O", 0.9639, 0.7588, 0.6606], ["Hf", 0.1241, 0.1566, 0.8941], ["O", 0.1421, 0.6315, 0.9919], ["O", 0.2945, 0.9731, 0.7596], ["O", 0.2311, 0.7205, 0.489], ["O", 0.9432, 0.4733, 0.6196], ["O", 0.9931, 0.5421, 0.7112], ["O", 0.4921, 0.2942, 0.957], ["Hf", 0.3763, 0.8288, 0.6389], ["Ta", 0.5754, 0.6829, 0.8955], ["Hf", 0.5809, 0.4165, 0.8435], ["O", 0.8307, 0.6075, 0.5481], ["Hf", 0.3543, 0.0747, 0.7045], ["O", 0.0649, 0.0652, 0.7215], ["Ta", 0.7937, 0.9036, 0.6487], ["Hf", 0.3281, 0.8872, 0.9043], ["O", 0.3056, 0.9253, 0.9655], ["Hf", 0.352, 0.3992, 0.9054], ["Hf", 0.1546, 0.0753, 0.7839]]}, "definitions": "The barrier for holes is the channel's valence edge less the insulator's, and that for electrons is the insulator's conduction edge less the channel's. By our own rule, the glass's valence edge passes over one filled level for every 20 anions, which in oxides usually puts it 0.2 to 0.7 eV under the highest, and with nitrogen can put it further. Its conduction edge passes over up to as many empty levels that are spread over fewer than ten atoms.", "run_times": ["r²SCAN and HSE06 on the channel's crystal in our DFT code (8 atoms): 26 s on 16 vCPUs (Intel Xeon).", "melt, quench and vibrations of the glass with PET-MAD, 6 runs (104 atoms): 1,465 to 3,469 s each on 4 vCPUs (AMD EPYC, Intel Xeon).", "r²SCAN relaxation of the glass in our DFT code, 6 runs (104 atoms): 164 to 480 s each on 16 vCPUs (AMD EPYC).", "levels of the glass in our DFT code, once with HSE06 and twice with dielectric-dependent PBE0, 6 runs (104 atoms): 425 to 805 s each on 16 vCPUs (AMD EPYC, Intel Xeon).", "melt and quench of the insulator on the channel with PET-MAD, 10 runs (211 atoms): 622 to 1,787 s each on 16 vCPUs (AMD EPYC, Intel Xeon).", "r²SCAN relaxation of the stack in our DFT code, 10 runs (211 atoms): 132 to 311 s each on 16 vCPUs (AMD EPYC, Intel Xeon)."]}